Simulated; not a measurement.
{"formula": "NbZnAl2", "space_group": "P4/mmm", "property": "relaxed structure and formation energy", "method": {"name": "r²SCAN", "program": "dft", "known_error": "On alloys and other crystals with few anions or none in our tests, it missed measured formation enthalpies by 0.05 eV per atom and volumes by 1.5% on average. Its competing phases and elements may have used any of our builds. Put on one zero, their energies agreed within 0.13 meV per atom in nine of ten, but about one magnetic run in fifty ended in another state."}, "notes": ["A learned potential took the relaxation's first steps, and DFT finished it. No distortion of lower symmetry was looked for, except any that an order of spins or orbitals brings, so the crystal may be unstable against one.", "The hull is built from a list of measured and predicted phases of these elements, in the same method. Most of those were relaxed by a learned potential and then loosely by DFT, which in a few left the potential's cell as it was.", "In our tests the cohesive energies of 22 transition metals missed by 0.4 eV per atom on average, and a compound carries its elements' errors in proportion.", "The states at the Fermi level are averaged over about 0.1 eV.", "The formation energy is relative to bcc Nb, hcp Zn and fcc Al.", "Our list of phases has no other structure of this formula, so none was compared."], "structure": {"cell": {"a": 3.981, "c": 3.863}, "sites": [["Nb", "1a", 0, 0, 0], ["Zn", "1c", 0.5, 0.5, 0], ["Al", "2e", 0, 0.5, 0.5]], "relaxed_in": "r²SCAN", "before_relaxation": {"source": "a calculated one, made by putting other elements into a structure from the Materials Project or the Crystallography Open Database and relaxing it with the learned potential PET-OMat", "space_group": "P4/mmm", "cell": {"a": 4.001, "c": 3.904}, "sites": [["Nb", "1a", 0, 0, 0], ["Zn", "1c", 0.5, 0.5, 0], ["Al", "2e", 0, 0.5, 0.5]]}}, "values": {"formation_energy_eV_per_atom": -0.337, "energy_above_hull_meV_per_atom": 69, "cohesive_energy_eV_per_atom": 4.11, "band_gap_eV": 0.0, "states_at_fermi_level_per_eV_per_atom": 0.37, "unenhanced_sommerfeld_coefficient_mJ_per_K2_per_mol_of_atoms": 0.86, "density_g_per_cm3": 5.76, "volume_Å3_per_atom": 15.31, "magnetic_order": "none", "dimensions_of_bonding": 3, "is_polar": false, "nearest_neighbours_Å": {"Nb–Al": 2.77, "Zn–Al": 2.77}, "neighbours": {"Nb": "8 Al at 2.77 Å and 4 Zn at 2.82 Å [cuboctahedron]", "Zn": "8 Al at 2.77 Å and 4 Nb at 2.82 Å [cuboctahedron]", "Al": "4 Nb at 2.77 Å, 4 Zn at 2.77 Å and 4 Al at 2.82 Å [cuboctahedron]"}, "shortest_distances_of_other_pairs_Å": {"Nb–Nb": 3.86, "Zn–Zn": 3.86}, "lowest_mixture_of_other_formulas": [{"formula": "NbAl3", "space_group": "I4/mmm", "share_of_atoms": 0.5, "formation_energy_eV_per_atom": -0.481, "structure_is_from": "the Materials Project"}, {"formula": "NbZn2Al", "space_group": "P4/mmm", "share_of_atoms": 0.5, "formation_energy_eV_per_atom": -0.331, "structure_is_from": "OQMD"}], "energy_above_that_mixture_meV_per_atom": 69}, "notes_on_the_results": {"notes": ["No lower state came from starting with parallel or opposed spins."]}, "run_times": {"relaxation_and_ground_state": ["The learned potential PET-MAD, first guess at the structure, which DFT may not use (4 atoms): 10 s on 4 vCPUs (AMD EPYC).", "r²SCAN single point, 12 runs: from 4 s (4 atoms, 500 k-points, light settings) to 9 s (8 atoms, 320 k-points, spin-polarised, light settings) on 4 vCPUs (AMD EPYC), summing to 80 s.", "r²SCAN relaxation (4 atoms, 588 k-points, 5 steps): 9 s on 4 vCPUs (AMD EPYC).", "r²SCAN relaxation (4 atoms, 3,528 k-points, 4 steps): 8 s on 16 vCPUs (AMD EPYC).", "r²SCAN single point with band energies (4 atoms, 686 k-points, bands at 326 k-points): 12 s on 4 vCPUs (AMD EPYC).", "Together these used 9.5 vCPU-minutes."]}}